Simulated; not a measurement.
{"formula": "Ba6As3Br2Cl", "space_group": "P-3m1", "property": "refractive index and optical absorption", "method": {"name": "r²SCAN+rVV10 by independent particles, moved to HSE06's gap, without excitons, local fields, phonons or spin–orbit coupling", "program": "dft", "known_error": "In our tests on 54 crystals with direct gaps over 1.2 eV, it missed the refractive index measured below the gap by 3% on average, while Abbe numbers were about a quarter too high, and absorption near the edge was often only half the measured."}, "notes": ["The onsets share the error of HSE06's gap. In our tests on 150 semiconductors to which it gave 1 to 4 eV, HSE06 missed the measured gap by 0.3 eV on average, and was up to about 1 eV too narrow in ionic ones.", "The remaining notes are on the crystal's structure and ground state.", "The gap in r²SCAN+rVV10 is typically 20 to 30% too narrow, by our tests."], "caution": "Some of these results are doubtful; see the notes after them.", "values": {"refractive_index_at_long_wavelengths": 2.37, "electronic_permittivity": 5.63, "refractive_index_at_589_nm": 2.73, "birefringence_at_long_wavelengths": 0.019, "birefringence_at_589_nm": 0.001, "abbe_number": null, "onset_of_direct_absorption_at_1_per_μm_eV": 1.78, "onset_above_band_gap_eV": 0.01, "onset_of_direct_absorption_at_10_per_μm_eV": 2.47, "direct_absorption_at_589_nm_per_μm": 7.4, "efficiency_of_an_ideal_solar_cell_0.5_μm_thick_by_direct_absorption_percent": 27.1}, "structure": {"cell": {"a": 4.75, "c": 22.922}, "sites": [["Ba", "2c", 0, 0, 0.2645], ["Ba", "2d", "1/3", "2/3", 0.0747], ["Ba", "2d", "1/3", "2/3", 0.5861], ["As", "1a", 0, 0, 0], ["As", "2d", "1/3", "2/3", 0.3392], ["Br", "2d", "1/3", "2/3", 0.8304], ["Cl", "1b", 0, 0, 0.5]], "relaxed_in": "r²SCAN+rVV10", "starting_structure": "a guess, made by putting other elements into another crystal's structure, and relaxing or resizing it with learned potentials"}, "ground_state": {"method": "r²SCAN+rVV10", "program": "dft", "energy_above_hull_meV_per_atom": 0, "magnetic_order": "none"}, "notes_on_the_results": {"notes": ["Every transition is moved up by 0.44 eV, which makes the least direct gap 1.76 eV, as in HSE06. That is also its band gap.", "The transition across r²SCAN+rVV10's least direct gap, at M, is weak: its Kane energy 2|p|²/m is 0.47 eV, as a mean over polarisations (0.71 across c and 0.00 along c). The first transition at that point whose mean Kane energy is 1 eV or more lies 0.63 eV higher.", "Some polarisation reaches 1 per μm at 1.77 eV, and at 1.89 eV all of them do, a spread of 0.13 eV. By axis, it is first reached at 1.77 eV across c and 1.89 eV along c.", "Up to 9 eV, the mean ε₂, smoothed by 0.1 eV, has peaks of 4.3 at 2.9 eV, 4.9 at 4.0 eV and 6.1 at 6.6 eV.", "Light of 589 nm lies above the direct gap, so the index there is the real part of a complex one, which we haven't tested and which can change fast with the wavelength. The mean index rises by 0.0044 from 656 to 486 nm, for an Abbe number of 396.8, which doesn't count, since the crystal absorbs at or near those wavelengths.", "Sunlight (AM1.5G) offers 20.6 mA/cm² above the band gap of 1.76 eV, of which a film 500 nm thick on a mirror, with no reflection at its front, absorbs 20.1. With only the radiative loss of a perfect absorber with that gap, a film's efficiency would be 27.1%."]}, "run_times": {"this_property": ["HSE06 single point with band energies (12 atoms, 36 k-points, bands at 3 k-points): 42 s on 16 vCPUs (Intel Xeon).", "r²SCAN+rVV10 single point with independent-particle optics (12 atoms, 36 k-points, 169 bands, k·p interpolation between the k-points): 35 s on 4 vCPUs (AMD EPYC).", "r²SCAN+rVV10 single point with independent-particle optics (12 atoms, 36 k-points, 1 k-point for the optics, 51 empty bands): 21 s on 4 vCPUs (AMD EPYC).", "Together these used 15 vCPU-minutes."]}}